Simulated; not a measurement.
{"material": "amorphous SiO₂/largely crystalline HfO₂ with an oxide layer of 50% Eu and 50% Lu, at 10.9×10¹⁴ cations/cm²", "family": "thinner and thicker dipole layers between amorphous silica and largely crystalline hafnia", "design": {"dopant": "Eu", "codopant": "Lu", "share": 50, "cations": 12}, "added_cations_1e14_per_cm2": {"Eu": 5.44, "Lu": 5.44}, "method": "Learned potentials made this structure. NEP89 quenched the two films, and PET-MAD relaxed them, and then, with every mass set to 25 u, melted the middle of the stack at 5000 K, held it at 3200 K for 4.5 ps, cooled it to 1400 K in 9 ps and then to 100 K, and relaxed it. r²SCAN in VASP at 420 eV (PAW, Γ point, dipole correction) then relaxed it for up to 12 steps, towards 0.12 eV/Å. Atoms tagged 0 stayed where the potentials put them, and those tagged 2 moved as one body. A threshold shift is the vacuum step of a blank, which is the same stack with a layer of HfO₂, less this stack's. The learned potential is poor for open 4f shells, so it melted Y in place of Eu, and only the DFT relaxation tells the two apart. There Eu is trivalent, with its 4f electrons held in the core, so their levels are left out of the gap. Our DFT code has no PAW file of Eu, Gd or Yb with 4f in the core, so VASP calculated these cells. The undoped ones are our DFT code's. The blank's layer has as many cations as this one. What HSE06 adds to the blank is taken from a blank with eight. No cell was tested for whether bonds still join the silica to the hafnia.", "check_against_measurements": "At this dose the method failed its check. With La, Al and Y, mean shifts from the blank were 0.37 V off, where predicting no shift gives 0.29, though the three came out in the measured order. From the stack with no layer, which wasn't the check's zero, they were 0.20 V off. The measured values were interpolated or scaled from other doses, and the other elements and quantities are unchecked at this one. No measured shift was compared for Eu. No measured shift was compared for Lu.", "limits": "There is no silicon channel, gate metal or fixed charge, and the layer was put at the interface by hand. The potentials have no explicit long-range electrostatics. PET-MAD's energies favour large dipoles more than r²SCAN's do, so it probably exaggerates differences between layers. The slab's free faces can set its gap. The melt's height is fixed by an assumed volume for each oxide, which the added thickness mostly repeats.", "note": "This is one small glass. Its step scatters from glass to glass by 0.6 to 1.2 V, depending on the layer, so only the mean of many is a prediction. A state's shares are of its weight inside VASP's PAW spheres, and another division would give other shares.", "zero_of_the_shifts": "The blank only adds HfO₂ to HfO₂, which should shift nothing, yet its vacuum step lies 0.41 ± 0.05 V from that of the stack with no layer, for an unknown cause. So the zero of these shifts is unsure by about that much, and those from the blank were mostly more negative than the measured ones.", "threshold_shift_of_all_cells_V": {"mean": -0.545, "standard_error": 0.083, "cells": 128, "mean_from_the_stack_with_no_layer": -0.135}, "r2SCAN": {"vacuum_step_hafnia_less_silica_eV": -0.882, "slab_gap_eV": 4.341, "highest_filled_state_shares": {"Si": 0.0, "O": 0.88, "Hf": 0.02, "Lu": 0.06, "Eu": 0.04}, "lowest_empty_state_shares": {"Si": 0.0, "O": 0.15, "Hf": 0.85, "Lu": 0.0, "Eu": 0.0}, "threshold_shift_V": -0.843, "largest_force_left_eV_per_angstrom": 0.183, "dopants": {"Eu": {"effective_coordination_number": 5.23, "oxygen_bond_angstrom": 2.31, "share_of_its_oxygens_on_Si": 0.5, "share_of_its_oxygens_on_Hf": 0.31}, "Lu": {"effective_coordination_number": 4.69, "oxygen_bond_angstrom": 2.147, "share_of_its_oxygens_on_Si": 0.61, "share_of_its_oxygens_on_Hf": 0.17}}, "Si_O_Si_bridges": 40, "oxygens_on_one_Si": 16, "O_O_bonds": 0}, "structure_from_the_learned_potentials": {"cell_angstrom": [10.5, 10.5, 31.0], "elements": "Si Si O O O O Si Si O Si Si Si O O Si O O O O O Si Si Si O Si Si O O Si Si O Si O O O O O Si Si O O O O O O O O O O O Si O Si O O O Si O O O Si O O O O O O O O Si Si O O O O O O O O Hf Hf O Hf Hf O O Hf O O Hf Hf O O O Hf O O O O O O O Hf O O Hf Hf Hf Hf O O Hf Hf O O O Hf Hf O O O O O O Hf O O Hf Hf O O O O Hf O O Hf O O O Hf O Hf O O O Lu Lu O O Eu O Eu Lu Eu O O O Eu Lu O O Lu O O Lu Eu Eu O O O O O O", "tags": "010100010111011111010101011000001110111100011011101101011010000110011010122222112222222112211212121211111112222112212221112122121212211111221111111111111111111111111111111111", "positions_angstrom": [[0.085, 1.847, 6.516], [1.071, 8.138, 9.523], [5.733, 1.923, 9.179], [2.659, 4.785, 12.097], [9.48, 2.924, 5.885], [9.494, 8.159, 6.456], [8.336, 3.964, 6.512], [1.281, 8.556, 12.609], [6.788, 7.422, 6.226], [6.326, 4.775, 11.938], [6.799, 1.383, 10.29], [2.906, 6.103, 13.011], [6.843, 3.628, 5.937], [5.857, 5.935, 10.914], [5.195, 7.37, 11.278], [4.006, 7.108, 12.323], [6.329, 8.334, 11.93], [7.487, 3.906, 11.21], [8.656, 5.58, 6.407], [7.374, 8.477, 16.96], [0.212, 9.227, 6.807], [9.509, 10.162, 13.589], [4.4, 2.756, 8.784], [9.619, 4.531, 12.725], [8.275, 7.118, 6.888], [8.925, 7.237, 9.884], [2.156, 9.588, 13.396], [4.267, 8.167, 5.445], [3.259, 9.254, 6.195], [3.869, 7.798, 8.563], [1.657, 8.867, 6.084], [5.261, 3.991, 6.198], [3.056, 2.141, 12.462], [10.466, 6.965, 9.571], [9.904, 6.618, 15.408], [4.216, 2.88, 5.573], [1.525, 6.975, 12.988], [3.552, 3.45, 11.752], [7.448, 9.387, 11.4], [5.026, 3.924, 12.414], [1.594, 2.156, 5.967], [10.28, 0.24, 6.32], [2.362, 7.375, 8.991], [4.723, 8.036, 9.899], [10.172, 8.712, 13.068], [8.092, 7.309, 8.508], [8.342, 1.709, 9.77], [10.372, 1.001, 13.258], [8.653, 6.09, 11.014], [3.715, 9.208, 7.765], [9.009, 4.492, 11.241], [8.065, 10.191, 12.717], [5.203, 6.975, 6.124], [6.88, 5.341, 13.355], [8.313, 3.641, 8.092], [8.687, 8.564, 10.758], [6.451, 8.58, 15.574], [0.012, 2.103, 8.118], [1.312, 8.772, 10.983], [4.516, 6.73, 7.564], [3.172, 1.799, 6.244], [5.078, 5.465, 5.498], [3.427, 1.845, 7.855], [3.419, 5.738, 14.514], [9.913, 3.755, 10.138], [3.462, 0.288, 5.688], [4.916, 3.97, 7.81], [3.709, 3.332, 10.129], [6.407, 1.633, 11.824], [9.313, 2.744, 8.986], [10.345, 5.58, 16.594], [0.502, 9.185, 8.426], [0.724, 2.794, 20.803], [4.296, 4.278, 23.742], [1.82, 2.523, 25.5], [4.629, 6.028, 25.554], [9.879, 2.521, 25.555], [1.82, 6.026, 25.501], [1.393, 8.201, 16.628], [9.442, 6.201, 20.053], [3.186, 9.525, 24.027], [7.069, 9.527, 25.499], [5.774, 7.774, 25.129], [0.522, 4.27, 25.13], [4.296, 0.776, 23.743], [1.768, 7.776, 23.542], [0.521, 7.772, 25.129], [3.959, 9.619, 17.904], [7.929, 0.777, 19.857], [0.525, 0.771, 25.13], [8.437, 9.524, 24.027], [8.22, 2.529, 21.884], [5.71, 6.063, 21.628], [9.549, 0.773, 23.742], [4.848, 2.883, 19.297], [7.019, 7.772, 23.542], [2.343, 0.204, 19.66], [1.82, 9.523, 25.5], [10.318, 0.475, 20.884], [7.07, 6.027, 25.502], [9.908, 2.409, 18.189], [2.695, 9.506, 21.861], [6.982, 4.396, 21.345], [2.876, 7.73, 19.881], [6.104, 2.261, 17.859], [1.686, 7.639, 21.438], [1.994, 4.198, 21.438], [3.185, 6.028, 24.028], [5.771, 0.774, 25.13], [4.628, 9.524, 25.554], [7.066, 2.523, 25.499], [4.122, 9.532, 19.915], [9.164, 9.561, 19.989], [9.879, 6.022, 25.552], [1.769, 4.275, 23.544], [3.421, 2.568, 17.914], [8.436, 2.521, 24.028], [8.436, 6.022, 24.027], [4.626, 2.528, 25.555], [8.111, 9.471, 21.86], [3.338, 4.273, 20.0], [8.036, 7.727, 19.745], [9.546, 4.27, 23.743], [8.594, 4.279, 19.94], [3.186, 2.527, 24.027], [7.018, 0.774, 23.543], [2.951, 2.425, 21.953], [5.771, 4.276, 25.131], [9.407, 2.301, 20.124], [7.016, 4.276, 23.544], [8.301, 6.104, 21.83], [1.769, 0.777, 23.542], [9.547, 7.773, 23.74], [6.739, 7.854, 21.411], [5.931, 4.746, 19.499], [3.001, 6.057, 21.908], [6.585, 0.862, 21.389], [9.648, 6.208, 17.966], [4.297, 7.776, 23.741], [9.879, 9.522, 25.554], [1.714, 0.886, 21.383], [10.441, 8.083, 20.636], [4.268, 6.101, 20.068], [5.563, 9.546, 21.545], [10.099, 9.668, 18.237], [1.219, 2.863, 14.889], [9.55, 8.518, 16.526], [9.818, 2.979, 14.16], [5.918, 10.107, 15.264], [7.493, 8.004, 14.469], [1.42, 2.942, 17.011], [1.426, 5.27, 16.848], [6.317, 6.661, 17.775], [1.778, 9.931, 17.687], [7.926, 3.119, 17.015], [2.319, 0.817, 16.185], [5.012, 0.882, 19.935], [5.024, 2.381, 14.972], [8.777, 6.673, 13.544], [3.0, 6.865, 16.436], [5.24, 7.508, 15.906], [6.822, 10.243, 10.209], [6.469, 1.241, 13.898], [9.716, 4.154, 16.109], [0.686, 5.701, 20.9], [2.05, 1.124, 13.982], [5.382, 4.55, 14.89], [4.573, 0.997, 16.725], [7.931, 2.356, 14.923], [6.75, 4.907, 16.498], [4.174, 6.121, 18.008], [5.773, 2.778, 21.264], [9.329, 10.082, 15.163], [5.458, 7.814, 19.708]]}, "structure_after_r2SCAN": {"cell_angstrom": [10.5, 10.5, 31.0], "elements": "Si Si O O O O Si Si O Si Si Si O O Si O O O O O Si Si Si O Si Si O O Si Si O Si O O O O O Si Si O O O O O O O O O O O Si O Si O O O Si O O O Si O O O O O O O O Si Si O O O O O O O O Hf Hf O Hf Hf O O Hf O O Hf Hf O O O Hf O O O O O O O Hf O O Hf Hf Hf Hf O O Hf Hf O O O Hf Hf O O O O O O Hf O O Hf Hf O O O O Hf O O Hf O O O Hf O Hf O O O Lu Lu O O Eu O Eu Lu Eu O O O Eu Lu O O Lu O O Lu Eu Eu O O O O O O", "tags": "010100010111011111010101011000001110111100011011101101011010000110011010122222112222222112211212121211111112222112212221112122121212211111221111111111111111111111111111111111", "positions_angstrom": [[0.085, 1.847, 6.516], [1.072, 8.14, 9.519], [5.733, 1.923, 9.179], [2.591, 4.772, 12.055], [9.48, 2.924, 5.885], [9.494, 8.159, 6.456], [8.336, 3.964, 6.512], [1.273, 8.572, 12.578], [6.788, 7.422, 6.226], [6.283, 4.741, 11.902], [6.803, 1.347, 10.261], [2.83, 6.094, 12.962], [6.843, 3.628, 5.937], [5.847, 5.936, 10.899], [5.164, 7.361, 11.272], [3.942, 7.082, 12.27], [6.257, 8.355, 11.946], [7.437, 3.864, 11.159], [8.656, 5.58, 6.407], [7.34, 8.455, 16.877], [0.212, 9.227, 6.807], [9.498, 10.169, 13.568], [4.4, 2.756, 8.784], [9.563, 4.457, 12.704], [8.275, 7.118, 6.888], [8.918, 7.199, 9.881], [2.197, 9.568, 13.362], [4.267, 8.167, 5.445], [3.259, 9.254, 6.195], [3.869, 7.798, 8.563], [1.657, 8.867, 6.084], [5.261, 3.991, 6.198], [2.982, 2.116, 12.364], [10.467, 6.969, 9.578], [9.847, 6.564, 15.333], [4.216, 2.88, 5.573], [1.452, 6.97, 12.915], [3.487, 3.445, 11.701], [7.417, 9.358, 11.41], [4.965, 3.905, 12.356], [1.594, 2.156, 5.967], [10.28, 0.24, 6.32], [2.362, 7.375, 8.991], [4.726, 8.039, 9.888], [10.179, 8.744, 13.04], [8.092, 7.309, 8.508], [8.341, 1.69, 9.746], [10.374, 0.986, 13.209], [8.647, 6.006, 10.944], [3.715, 9.208, 7.765], [8.968, 4.421, 11.219], [8.05, 10.182, 12.704], [5.203, 6.975, 6.124], [6.836, 5.297, 13.318], [8.313, 3.641, 8.092], [8.64, 8.464, 10.832], [6.422, 8.518, 15.489], [0.012, 2.103, 8.118], [1.311, 8.805, 10.959], [4.516, 6.73, 7.564], [3.172, 1.799, 6.244], [5.078, 5.465, 5.498], [3.427, 1.845, 7.855], [3.33, 5.752, 14.468], [9.923, 3.715, 10.146], [3.462, 0.288, 5.688], [4.916, 3.97, 7.81], [3.672, 3.357, 10.084], [6.385, 1.585, 11.789], [9.313, 2.744, 8.986], [10.301, 5.53, 16.51], [0.502, 9.185, 8.426], [0.632, 2.673, 20.681], [4.172, 4.168, 23.58], [1.696, 2.413, 25.338], [4.505, 5.918, 25.392], [9.755, 2.411, 25.392], [1.696, 5.915, 25.338], [1.294, 8.142, 16.522], [9.34, 6.094, 19.945], [3.062, 9.415, 23.865], [6.945, 9.416, 25.336], [5.65, 7.664, 24.966], [0.398, 4.16, 24.967], [4.172, 0.666, 23.581], [1.644, 7.666, 23.379], [0.397, 7.661, 24.966], [3.799, 9.403, 17.795], [7.843, 0.663, 19.719], [0.401, 0.661, 24.968], [8.313, 9.414, 23.864], [8.119, 2.419, 21.748], [5.606, 5.945, 21.493], [9.425, 0.662, 23.58], [4.747, 2.772, 19.212], [6.895, 7.661, 23.379], [2.249, 0.1, 19.54], [1.696, 9.413, 25.338], [10.215, 0.358, 20.76], [6.946, 5.916, 25.339], [9.86, 2.272, 18.121], [2.588, 9.385, 21.713], [6.874, 4.275, 21.201], [2.762, 7.602, 19.75], [5.996, 2.214, 17.788], [1.574, 7.511, 21.289], [1.892, 4.086, 21.29], [3.061, 5.917, 23.865], [5.647, 0.664, 24.967], [4.504, 9.414, 25.392], [6.942, 2.413, 25.336], [4.001, 9.406, 19.811], [9.068, 9.447, 19.868], [9.755, 5.912, 25.39], [1.645, 4.164, 23.382], [3.342, 2.438, 17.858], [8.312, 2.411, 23.866], [8.312, 5.912, 23.864], [4.502, 2.418, 25.393], [7.99, 9.367, 21.712], [3.226, 4.178, 19.86], [7.92, 7.608, 19.624], [9.422, 4.16, 23.581], [8.49, 4.163, 19.807], [3.062, 2.416, 23.864], [6.894, 0.663, 23.38], [2.855, 2.316, 21.796], [5.647, 4.165, 24.968], [9.314, 2.18, 20.029], [6.892, 4.166, 23.382], [8.187, 5.976, 21.694], [1.645, 0.666, 23.38], [9.423, 7.663, 23.578], [6.622, 7.74, 21.279], [5.818, 4.616, 19.404], [2.889, 5.941, 21.763], [6.487, 0.719, 21.234], [9.568, 6.125, 17.878], [4.173, 7.666, 23.578], [9.755, 9.412, 25.391], [1.601, 0.782, 21.245], [10.315, 7.958, 20.531], [4.166, 5.989, 19.933], [5.45, 9.432, 21.427], [10.014, 9.546, 18.143], [1.212, 2.815, 14.793], [9.492, 8.458, 16.411], [9.797, 2.932, 14.122], [5.886, 10.031, 15.162], [7.494, 7.98, 14.401], [1.355, 2.883, 16.958], [1.39, 5.265, 16.761], [6.329, 6.572, 17.712], [1.67, 9.855, 17.575], [7.892, 2.962, 16.951], [2.246, 0.724, 16.098], [4.939, 0.724, 19.754], [4.911, 2.241, 14.857], [8.796, 6.669, 13.401], [2.95, 6.867, 16.38], [5.222, 7.438, 15.809], [6.854, 10.205, 10.177], [6.414, 1.168, 13.835], [9.705, 4.083, 16.038], [0.589, 5.586, 20.756], [2.061, 1.105, 13.924], [5.283, 4.466, 14.866], [4.519, 0.841, 16.675], [7.891, 2.272, 14.803], [6.752, 4.809, 16.423], [4.12, 6.022, 17.885], [5.688, 2.631, 21.135], [9.325, 10.086, 15.144], [5.335, 7.709, 19.622]]}, "run_times": ["melt and quench of 2 cells with the learned potential PET-MAD, 64 runs (174 atoms): 2,977 to 5,186 s each on 4 vCPUs (AMD EPYC, Intel Xeon).", "r²SCAN relaxation in VASP, 128 runs (174 atoms): 2,202 to 7,858 s each on 16 vCPUs (AMD EPYC, Intel Xeon).", "HSE06 single point in VASP, 4 runs (174 atoms): 1,638 to 2,605 s each on 16 vCPUs (AMD EPYC, Intel Xeon)."]}